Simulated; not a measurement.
{"formula": "BiInTa2O8", "space_group": "P-1", "property": "electric field gradients and quadrupole couplings", "method": {"name": "r²SCAN", "program": "dft", "known_error": "In our tests on 74 crystals, 83 quadrupole couplings of various elements lay typically 10% from the measured ones, and within 25% four times in five, though small ones can be far off."}, "notes": ["The gradients are for atoms at rest. Vzz is the tensor's principal value of largest size. A coupling is the size of eQVzz/h, for the isotope's tabulated quadrupole moment Q (Stone, IAEA, INDC(NDS)-0833, 2021, and for Bi arXiv:2503.19488). A site's number counts its element's sites in the structure's order. The gradients are calculated with harder PAW data than usual, which can change the gradients at elements other than Bi by about a tenth.", "Spin–orbit coupling is left out, which can move the gradients at and beside Bi, In and Ta. In our tests it moved some heavy elements' by next to nothing, and Bi's in Bi₂Se₃ by over half.", "The remaining notes are on the crystal's structure and ground state.", "With spin–orbit coupling a gap in r²SCAN is usually too narrow, so it needn't be nearer the real one than the gap without."], "caution": "Some of these results are doubtful; see the notes after them.", "values": {"sites": {"Bi": {"Vzz_1e21_V_per_m2": -21.5, "asymmetry": 0.94, "Vzz_axis": "towards a neighbouring O", "isotope": "209Bi", "quadrupole_coupling_size_MHz": 220, "highest_NQR_line_MHz": 33.8}, "In": {"Vzz_1e21_V_per_m2": 6.15, "asymmetry": 0.94, "isotope": "115In", "quadrupole_coupling_size_MHz": 115, "highest_NQR_line_MHz": 17.7}, "Ta1": {"Vzz_1e21_V_per_m2": 8.84, "asymmetry": 0.59, "isotope": "181Ta", "quadrupole_coupling_size_MHz": 677, "highest_NQR_line_MHz": 140}, "Ta2": {"Vzz_1e21_V_per_m2": 15.0, "asymmetry": 0.49, "isotope": "181Ta", "quadrupole_coupling_size_MHz": 1152, "highest_NQR_line_MHz": 241}, "O1": {"Vzz_1e21_V_per_m2": 1.17, "asymmetry": 0.93, "isotope": "17O", "quadrupole_coupling_size_MHz": 0.722, "highest_NQR_line_MHz": 0.193}, "O2": {"Vzz_1e21_V_per_m2": -1.92, "asymmetry": 0.28, "isotope": "17O", "quadrupole_coupling_size_MHz": 1.19, "highest_NQR_line_MHz": 0.352}, "O3": {"Vzz_1e21_V_per_m2": -4.19, "asymmetry": 0.5, "isotope": "17O", "quadrupole_coupling_size_MHz": 2.59, "highest_NQR_line_MHz": 0.745}, "O4": {"Vzz_1e21_V_per_m2": -3.51, "asymmetry": 0.76, "isotope": "17O", "quadrupole_coupling_size_MHz": 2.17, "highest_NQR_line_MHz": 0.598}, "O5": {"Vzz_1e21_V_per_m2": -1.89, "asymmetry": 0.56, "isotope": "17O", "quadrupole_coupling_size_MHz": 1.17, "highest_NQR_line_MHz": 0.332}, "O6": {"Vzz_1e21_V_per_m2": -2.67, "asymmetry": 0.26, "isotope": "17O", "quadrupole_coupling_size_MHz": 1.65, "highest_NQR_line_MHz": 0.488}, "O7": {"Vzz_1e21_V_per_m2": 5.65, "asymmetry": 0.62, "isotope": "17O", "quadrupole_coupling_size_MHz": 3.5, "highest_NQR_line_MHz": 0.984}, "O8": {"Vzz_1e21_V_per_m2": 2.82, "asymmetry": 0.59, "isotope": "17O", "quadrupole_coupling_size_MHz": 1.75, "highest_NQR_line_MHz": 0.495}}}, "structure": {"cell": {"a": 5.368, "b": 7.6, "c": 7.643, "alpha": 100.68, "beta": 91.41, "gamma": 91.85}, "sites": [["Bi", "2i", 0.2477, 0.12, 0.3693], ["In", "2i", 0.2186, 0.1818, 0.8665], ["Ta", "2i", 0.2519, 0.6791, 0.8255], ["Ta", "2i", 0.2788, 0.654, 0.3196], ["O", "2i", 0.0241, 0.8347, 0.3746], ["O", "2i", 0.0694, 0.4429, 0.2918], ["O", "2i", 0.0891, 0.906, 0.8213], ["O", "2i", 0.1317, 0.6782, 0.0596], ["O", "2i", 0.3647, 0.6714, 0.5643], ["O", "2i", 0.4114, 0.4376, 0.8009], ["O", "2i", 0.4313, 0.199, 0.1037], ["O", "2i", 0.4912, 0.8877, 0.3154]], "relaxed_in": "r²SCAN", "starting_structure": "a calculated one from the Alexandria database"}, "ground_state": {"method": "r²SCAN", "program": "dft", "energy_above_hull_meV_per_atom": 29, "magnetic_order": "none"}, "notes_on_the_results": {"notes": ["By Löwdin's projections, Bi's p orbital along the axis of Vzz holds 0.52 electrons, and the two across it 0.49 each on average. These counts move charge from anions to cations, so they compare only between sites with like neighbours, and to about 0.03 electron. In our tests an imbalance of under 0.2 electron followed the gradient poorly.", "Where the asymmetry is near 1, Vzz's sign and axis say little.", "The remaining notes are on the crystal's structure and ground state.", "Without spin–orbit coupling, a wide gap in r²SCAN of an oxide of Bi is typically within about 10% of the measured edge of absorption."]}, "run_times": {"this_property": ["r²SCAN single point with electric field gradients (24 atoms, 128 k-points, 800 eV cutoff): 58 s on 16 vCPUs (AMD EPYC).", "r²SCAN single point (24 atoms, 128 k-points): 28 s on 16 vCPUs (AMD EPYC).", "Together these used 23 vCPU-minutes."]}}